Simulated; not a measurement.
{"formula": "LiBaNb2O6F", "space_group": "I-4m2", "property": "Bader charges", "method": {"name": "r²SCAN, with Bader's analysis of the density", "program": "our DFT code", "known_error": "In our tests on over 100 crystals, our DFT code's and VASP's mean charges of an element differed by 0.01 e in the median, and by about 0.3 e at most, in perchlorates, where our DFT code's match a calculation with all the electrons."}, "notes": ["Sites are numbered by element in the order of the structure's list, and are given only where an element's atoms differ by 0.05 e or more.", "A Bader charge is not an oxidation state: in a salt it's usually smaller, and in an alloy it also counts how the atoms share the space.", "Our own script averages the atoms' charges, and gives any maximum of the density on a bond between two like atoms of a non-metal or metalloid to those atoms.", "The remaining notes are on the crystal's structure and ground state.", "The gap in r²SCAN is typically 20 to 30% too narrow, by our tests."], "values": {"mean_charges_e": {"Li": 0.92, "Ba": 1.65, "Nb": 2.81, "O": -1.22, "F": -0.86}, "charges_of_unlike_sites_e": {"O1": -1.27, "O2": -1.27, "O3": -1.13}, "mean_basin_volumes_Å3": {"Li": 3.7, "Ba": 20.4, "Nb": 9.8, "O": 16.5, "F": 11.6}}, "structure": {"cell": {"a": 3.854, "c": 20.841}, "sites": [["Li", "2a", 0, 0, 0], ["Ba", "2c", 0, 0.5, 0.25], ["Nb", "4f", 0, 0.5, 0.6261], ["O", "4e", 0, 0, 0.149], ["O", "4e", 0, 0, 0.3489], ["O", "4f", 0, 0.5, 0.5415], ["F", "2d", 0, 0.5, 0.75]], "relaxed_in": "r²SCAN", "starting_structure": "a calculated one from the Alexandria database"}, "ground_state": {"method": "r²SCAN", "program": "our DFT code", "energy_above_hull_meV_per_atom": 46, "magnetic_order": "none"}, "run_times": {"this_property": ["Our DFT code, r²SCAN single point with Bader charges (11 atoms, 256 k-points): 22 s on 4 vCPUs (Intel Xeon)."]}}